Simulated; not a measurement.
{"formula": "NaCaMnBr6", "space_group": "P312", "property": "plasma frequency and Fermi velocity", "method": {"name": "r²SCAN+U+rVV10 (U = 1.7 eV on Mn)", "program": "The DFT code and BoltzTraP2 26.3.1", "known_error": "In our tests on 28 metals, its plasma frequencies missed the measured ones by 13% in the median and were mostly too high, most of all in the magnets Fe and FeSn, at 1.7 and 2.6 times the measured."}, "notes": ["BoltzTraP2 interpolated the bands from 266 irreducible k-points. The sums over the Fermi surface are at 300 K, without spin–orbit coupling. The plasma frequency is Drude's, unscreened. All electrons are taken to have one mean free path λ, which isn't calculated. Correlations that make electrons heavier are left out.", "These figures depend on the U, and this method can leave a real Mott insulator metallic.", "These are the figures of the magnetic order that is given, and can change much with that order.", "The remaining notes are on the crystal's structure and ground state.", "r²SCAN+U+rVV10 can choose the wrong magnetic order, or give one to a crystal that really has none."], "caution": "The crystal's structure or ground state is in some doubt; see the notes after the results.", "values": {"plasma_frequency_eV": 0.91, "rms_fermi_velocity_1e5_m_per_s": 1.09, "resistivity_times_mean_free_path_1e-16_ohm_m2": 69.5, "lowest_plasma_frequency_eV": 0.85, "highest_plasma_frequency_eV": 1.02, "resistivity_times_mean_free_path_along_best_axis_1e-16_ohm_m2": 55.7, "resistivity_times_mean_free_path_along_worst_axis_1e-16_ohm_m2": 79.4, "spin_polarisation_of_current_percent": 100}, "structure": {"cell": {"a": 6.96, "c": 6.319}, "sites": [["Na", "1a", 0, 0, 0], ["Ca", "1d", "1/3", "2/3", 0.5], ["Mn", "1f", "2/3", "1/3", 0.5], ["Br", "6l", 0.3675, 0.0286, 0.7417]], "relaxed_in": "r²SCAN+U+rVV10 (U = 1.7 eV on Mn)", "starting_structure": "a calculated one from the Alexandria database"}, "ground_state": {"method": "r²SCAN+U+rVV10", "program": "dft", "energy_above_hull_meV_per_atom": 80, "magnetic_order": "ferromagnetic"}, "notes_on_the_results": {"notes": ["The plasma frequency is 0.85 eV in the ab plane and 1.02 along c, with a root mean square of 0.91.", "The resistivity times λ is 79.4 × 10⁻¹⁶ Ω m² in the ab plane and 55.7 along c, with a harmonic mean of 69.5.", "The mean plasma frequency is 0.91 eV for the majority spin and 0.00 eV for the minority spin, which add in squares. In these sums the two spins have 0.78 and 0.00 states per eV and atom. With one relaxation time, the current's spin polarisation is 100%, in favour of the majority spin.", "The remaining notes are on the crystal's structure and ground state.", "The Mn ions lie on a symmetry axis and, by a rough count from the net moment, may have their d level partly filled. Uniform strains that split it led to no clearly lower state, but no run started from a Jahn–Teller distortion that alternates from ion to ion. So r²SCAN+U+rVV10 could have missed a gap that needs such a distortion, or an order of the orbitals or charges.", "The crystal comes out as a metal with its U, which suits insulators: a U favours moments, and an order of charges or orbitals that would open a gap can be missed."]}, "run_times": {"this_property": ["r²SCAN+U+rVV10 single point with band energies, 5 runs (9 atoms, 384 k-points, spin-polarised): from 30 s (bands at 44 k-points) to 2.6 min (bands at 320 k-points) on 16 vCPUs (Intel Xeon), summing to 5.8 min.", "BoltzTraP2, band interpolation and Boltzmann transport, 3 runs (9 atoms, 6 bands): from 2 s (44 irreducible k-points) to 3 s (266 irreducible k-points) on 4 vCPUs (AMD EPYC), summing to 8 s.", "Together these used 93 vCPU-minutes."]}}